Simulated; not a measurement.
{"formula": "AlN", "crystal": "AlN", "space_group": "P6_3mc", "property": "how much a point defect lowers the lattice thermal conductivity", "of": {"defect": "Fe between the atoms", "charge": 2, "unpaired_electrons": 0, "masses_amu": {"Fe": 55.8}, "1e20_per_cm3_as_percent_of_the_atoms": 0.1}, "series": ["Defects between the atoms in AlN, at a charge of +2, as scatterers of heat", "Fe between the atoms in AlN, at each charge, as a scatterer of heat", "Fe between the atoms in different crystals, at a charge of +2, as a scatterer of heat"], "method": {"programs": "VASP 6.6.1 for the forces, phono3py 4.13 for three-phonon scattering and the Boltzmann equation, FourPhonon 1.3 for four-phonon scattering, and our own scripts for the sum over the three lowest branches, isotope scattering (by Tamura's formula), relaxations, force constants and T-matrix", "steps": ["The defect's spin and starting structure were taken from a separate search of ours in VASP, among several structures. By that search's energies in r²SCAN, set against HSE06's band edges, this is its stable charge for Fermi levels from 0.45 to 2.4 eV above the valence-band top, in a gap of 5.6 eV.", "It was relaxed in r²SCAN in supercells of 72 and 192 sites, and from r²SCAN's structure in HSE06 and in PBEsol in 72, each at that method's own lattice constants, in a uniform background charge. Since one k-point can distort a defect in the small supercell, r²SCAN relaxed it there with 3 symmetric ones, and the force that one alone then leaves was taken out of the other two methods' relaxations. Its distances and stretching constants are given for the large supercell in r²SCAN, and for the small one in the other two.", "In each of those, force constants were calculated for the guest and its first neighbours, and for any far-moved or spin-bearing atoms and their neighbours, by moves of ±0.02 Å, with symmetry used for equivalent atoms. HSE06 and PBEsol take the change from the small supercell to the large one from r²SCAN. Further out, to about 9 Å, the change in the force constants comes from the defect's strain and the pure crystal's third-order constants.", "Each phonon's rate of scattering is the T-matrix's, which holds to all orders for one defect in an endless crystal (after Mingo and others, 2010). It's averaged over the defect's orientations, multiplied by the concentration, and added to the phonon's other rates. A rate that is given for a frequency is a weighted mean over the phonons within about 12% of it, each scaled to it as the fourth power (or within about 20% and as the square, for the pure crystal's). So near a sharp resonance it can be far from the rate at that very frequency. Mass and bonds interfere, so their separate parts don't add up to the whole. A resonance here is a frequency at which one scattering channel's phase shift rises through an odd multiple of π/2, where that channel scatters as strongly as it can. It may be sharp or very broad, and is counted only if the shift goes on by at least 0.1π before it falls back. The shifts are found with the crystal's spectrum smoothed over about 0.2% of its highest frequency, so a resonance that needs a sharper feature of that spectrum, such as a flat band's edge, isn't counted. In 200 tests on coarser grids of frequencies and wavevectors, 96% gave the same result within 3%. In the others the lowest resonance moved by up to 60%, or was found on only one grid.", "The pure crystal was relaxed in each method, at 0 K and with no thermal expansion. HSE06's was relaxed in r²SCAN with the hybrid's change in the forces and stress added, as found in a supercell of 72 atoms.", "Its harmonic force constants come from moving each atom by ±0.02 Å, in r²SCAN in a supercell of 192 atoms. HSE06's and PBEsol's are those, plus the method's own difference from r²SCAN in 72 atoms. Each supercell has one k-point, away from Γ, and a cutoff of 420 eV. The dipoles' long-range part has VASP's Born charges in PBEsol, and the electronic permittivity in r²SCAN from our DFT code. It's multiplied by 1.01 in HSE06 and 0.92 in PBEsol, as fitted to their distant force constants.", "Its third- and fourth-order constants were fitted to the forces in small, randomly shaken supercells, in r²SCAN and in PBEsol. HSE06 has no fit of its own. It takes r²SCAN's, with the third order multiplied by 0.99, the ratio of the two methods' cubic forces in one shaken supercell.", "The conductivity is the lattice's alone, with three-phonon, four-phonon and natural isotope scattering, and is a mean over directions unless one is named. Relaxation times were summed over a mesh of 10,625 wavevectors, except in the three lowest branches, which our own script summed over 6,000 distinct ones that crowd towards Γ. There the three- and four-phonon rates are interpolated, with the three-phonon ones near Γ calculated on meshes two and four times as fine. For longer waves than were calculated, both are taken to fall as the square of the frequency. What the full solution of the Boltzmann equation adds to the relaxation times' result was taken from a mesh of 2,025 wavevectors, and the tunnelling between branches was added."], "known_error": "This method missed our pass mark against measurements at 300 K. For 11 impurities that give few free carriers, r²SCAN's added thermal resistivity is typically off by a factor of 1.6, either way, where the mark was 1.5. The worst three are off by 2.5 to 3, and the conductivity itself typically by 22%. Of 21 pairs of their samples that differ clearly, 15 are in the right order. A twelfth impurity gave no result. No interstitial is in that check. It's much worse for dopants that give free carriers. For five in Si, 3C-SiC and GaN, the measured added resistivity is typically four times r²SCAN's, and can be far more, probably because the carriers' own scattering is left out. So these values aren't those of a crystal with that many free carriers. The change in the force constants is cut off beyond the nearest atoms, in every method alike. Against r²SCAN's own forces for a frozen sound wave, on ten dopants, that put the bonds' part of the scattering off by about 10% in the middle of the acoustic band, and by a typical factor of 1.5 (2.7 at worst) at the lowest frequencies tested, either way. Against published calculations of 12 defects, r²SCAN's added resistivity is within 40% for nine. For three shallow dopants it's about two to four times smaller than theirs, which we haven't explained."}, "results": {"r²SCAN": {"mean_conductivity_at_300_K_without_free_carriers_W_per_m_K": {"pure": 339, "1e17 per cm³": 339, "1e18 per cm³": 334, "1e19 per cm³": 298, "1e20 per cm³": 166, "1e21 per cm³": 52.4}, "defects_per_cm3_that_lower_it_by": {"a tenth": 7.9e+18, "half": 9.5e+19}, "with_1e20_defects_per_cm3": {"fall_at_300_K_percent": 51, "added_thermal_resistivity_at_300_K_m_K_per_kW": 3.1, "conductivity_at_300_K_with_part_of_the_scattering_W_per_m_K": {"the change of the bonds alone, as if the guest had no mass": 220}, "other_conductivities_W_per_m_K": {"across c, at 300 K": {"pure": 347, "with_defects": 169}, "along c, at 300 K": {"pure": 324, "with_defects": 159}, "at 200 K": {"pure": 724, "with_defects": 241}, "at 400 K": {"pure": 219, "with_defects": 129}, "at 600 K": {"pure": 129, "with_defects": 89.9}, "with boundaries that limit free paths to 20 nm, at 300 K": {"pure": 36.8, "with_defects": 27.8}, "with boundaries that limit free paths to 100 nm, at 300 K": {"pure": 103, "with_defects": 58.6}, "with boundaries that limit free paths to 1000 nm, at 300 K": {"pure": 227, "with_defects": 105}}, "below_which_half_of_the_heat_is_carried_by_relaxation_times_at_300_K": {"frequency_THz": {"pure": 5.4}, "free_path_nm": {"pure": 280}}, "mean_scattering_rates_of_phonons_at_300_K_per_ns": {"2 THz": {"by_the_defects": 0.71, "by_their_bonds_alone": 0.18, "in_the_pure_crystal": 3.2}, "3 THz": {"by_the_defects": 3.9, "by_their_bonds_alone": 0.91, "in_the_pure_crystal": 7.0}, "4 THz": {"by_the_defects": 13, "by_their_bonds_alone": 2.8, "in_the_pure_crystal": 13}, "6 THz": {"by_the_defects": 63, "by_their_bonds_alone": 25, "in_the_pure_crystal": 32}, "8 THz": {"by_their_bonds_alone": 97, "in_the_pure_crystal": 63}}}, "lowest_resonance": {"frequency_THz": 7.0}, "the_guest's_neighbours": [{"to": "3 N", "distance_Å": 2.07, "stretching_constant_eV_per_Å2": 6.4}, {"to": "3 N", "distance_Å": 2.15, "stretching_constant_eV_per_Å2": 3.3}, {"to": "3 Al", "distance_Å": 2.18, "stretching_constant_eV_per_Å2": 11.1}], "principal_stiffnesses_against_moving_that_atom_alone_eV_per_Å2": {"Fe": [21.3, 29.8, 29.8]}}, "HSE06": {"mean_conductivity_at_300_K_without_free_carriers_W_per_m_K": {"pure": 334, "1e17 per cm³": 334, "1e18 per cm³": 330, "1e19 per cm³": 294, "1e20 per cm³": 164, "1e21 per cm³": 51.6}, "defects_per_cm3_that_lower_it_by": {"a tenth": 8e+18, "half": 9.5e+19}, "with_1e20_defects_per_cm3": {"fall_at_300_K_percent": 51, "added_thermal_resistivity_at_300_K_m_K_per_kW": 3.1, "conductivity_at_300_K_with_part_of_the_scattering_W_per_m_K": {"the change of the bonds alone, as if the guest had no mass": 216}, "other_conductivities_W_per_m_K": {"across c, at 300 K": {"pure": 342, "with_defects": 167}, "along c, at 300 K": {"pure": 320, "with_defects": 158}, "at 200 K": {"pure": 712, "with_defects": 236}, "at 400 K": {"pure": 216, "with_defects": 127}, "at 600 K": {"pure": 127, "with_defects": 89.0}, "with boundaries that limit free paths to 20 nm, at 300 K": {"pure": 36.8, "with_defects": 27.7}, "with boundaries that limit free paths to 100 nm, at 300 K": {"pure": 102, "with_defects": 58.2}, "with boundaries that limit free paths to 1000 nm, at 300 K": {"pure": 224, "with_defects": 104}}, "below_which_half_of_the_heat_is_carried_by_relaxation_times_at_300_K": {"frequency_THz": {"pure": 5.3}, "free_path_nm": {"pure": 280}}, "mean_scattering_rates_of_phonons_at_300_K_per_ns": {"2 THz": {"in_the_pure_crystal": 3.3}, "3 THz": {"in_the_pure_crystal": 7.1}, "6 THz": {"in_the_pure_crystal": 32}, "8 THz": {"in_the_pure_crystal": 65}}}, "lowest_resonance": {"frequency_THz": 7.0}, "the_guest's_neighbours": [{"to": "3 N", "distance_Å": 2.07, "stretching_constant_eV_per_Å2": 6.6}, {"to": "3 N", "distance_Å": 2.15, "stretching_constant_eV_per_Å2": 3.2}, {"to": "3 Al", "distance_Å": 2.18, "stretching_constant_eV_per_Å2": 11.5}], "principal_stiffnesses_against_moving_that_atom_alone_eV_per_Å2": {"Fe": [22.4, 30.0, 30.0]}}, "PBEsol": {"mean_conductivity_at_300_K_without_free_carriers_W_per_m_K": {"pure": 308, "1e17 per cm³": 308, "1e18 per cm³": 304, "1e19 per cm³": 271, "1e20 per cm³": 150, "1e21 per cm³": 46.8}, "defects_per_cm3_that_lower_it_by": {"a tenth": 8e+18, "half": 9.4e+19}, "with_1e20_defects_per_cm3": {"fall_at_300_K_percent": 51, "added_thermal_resistivity_at_300_K_m_K_per_kW": 3.4, "conductivity_at_300_K_with_part_of_the_scattering_W_per_m_K": {"the change of the bonds alone, as if the guest had no mass": 195}, "other_conductivities_W_per_m_K": {"across c, at 300 K": {"pure": 314, "with_defects": 152}, "along c, at 300 K": {"pure": 297, "with_defects": 146}, "at 200 K": {"pure": 644, "with_defects": 212}, "at 400 K": {"pure": 201, "with_defects": 117}, "at 600 K": {"pure": 118, "with_defects": 82.6}, "with boundaries that limit free paths to 20 nm, at 300 K": {"pure": 35.5, "with_defects": 26.9}, "with boundaries that limit free paths to 100 nm, at 300 K": {"pure": 97.6, "with_defects": 56.0}, "with boundaries that limit free paths to 1000 nm, at 300 K": {"pure": 211, "with_defects": 98.5}}, "below_which_half_of_the_heat_is_carried_by_relaxation_times_at_300_K": {"frequency_THz": {"pure": 5.2}, "free_path_nm": {"pure": 260}}, "mean_scattering_rates_of_phonons_at_300_K_per_ns": {"2 THz": {"by_the_defects": 0.88, "by_their_bonds_alone": 0.25, "in_the_pure_crystal": 3.7}, "3 THz": {"by_the_defects": 4.8, "by_their_bonds_alone": 1.2, "in_the_pure_crystal": 7.8}, "4 THz": {"by_the_defects": 16, "by_their_bonds_alone": 3.7, "in_the_pure_crystal": 15}, "6 THz": {"by_the_defects": 83, "by_their_bonds_alone": 48, "in_the_pure_crystal": 36}, "8 THz": {"by_their_bonds_alone": 99, "in_the_pure_crystal": 70}, "12 THz": {"in_the_pure_crystal": 180}}}, "lowest_resonance": {"frequency_THz": 6.7}, "the_guest's_neighbours": [{"to": "3 N", "distance_Å": 2.07, "stretching_constant_eV_per_Å2": 6.2}, {"to": "3 N", "distance_Å": 2.15, "stretching_constant_eV_per_Å2": 2.8}, {"to": "3 Al", "distance_Å": 2.18, "stretching_constant_eV_per_Å2": 11.1}], "principal_stiffnesses_against_moving_that_atom_alone_eV_per_Å2": {"Fe": [20.3, 28.7, 28.7]}}}, "structure": {"host": {"cell_in_Å": {"r²SCAN": {"a": 3.105, "c": 4.976}, "HSE06": {"a": 3.104, "c": 4.975}, "PBEsol": {"a": 3.113, "c": 4.982}}, "sites_in_r²SCAN": [["Al", "2b", 0.3333, 0.6667, 0.0017], ["N", "2b", 0.3333, 0.6667, 0.3833]], "starting_structure": "a measured one from the Crystallography Open Database"}, "the_guest's_place_in_r²SCAN_as_fractions_of_the_cell": [0.0, 0.0, 0.151], "nearby_atoms_in_r²SCAN_in_Å_from_the_guest_with_x_along_a_and_y_in_the_plane_of_a_and_b": [["Fe", 0.0, 0.0, 0.0], ["N", 0.0, 1.76, 1.1], ["N", 1.52, -0.88, 1.1], ["N", -1.52, -0.88, 1.1], ["N", 1.5, 0.87, -1.27], ["N", -1.5, 0.87, -1.27], ["N", 0.0, -1.73, -1.27], ["Al", 0.0, 2.01, -0.86], ["Al", 1.74, -1.0, -0.86], ["Al", -1.74, -1.0, -0.86], ["Al", 1.6, 0.93, 1.8], ["Al", -1.6, 0.93, 1.8], ["Al", 0.0, -1.85, 1.8]]}, "notes": {"on all the methods": ["These values are for this defect alone, spread at random, with no clusters or precipitates. The higher concentrations may be far more than the crystal can dissolve.", "A charged defect comes with free carriers or with other defects that balance its charge, and their own scattering is left out, as is any heat that carriers conduct. For a shallow dopant, the free carriers can scatter more than the dopant does.", "The charge's pull on the ions is included only within the supercell. In 16 tests in r²SCAN, carrying it on to 11 Å by Coulomb's law typically raised the added resistivity by about 10% (from −4 to +21%), so it's probably a little low here, unless other charges screen that pull. The rates at the lowest frequencies typically rose by half, and at most nearly threefold, while some others fell. In 56 more tests it moved the lowest resonance by over 10% in about a tenth, and at most by a factor of two.", "Spin–orbit coupling is left out.", "In r²SCAN, the added resistivity at 1e20 per cm³ changes by 1.7% without the finest mesh of wavevectors, by relaxation times.", "The pure crystal's own force constants and scattering rates were calculated once beforehand, in 203 core-hours, which the runs below leave out.", "VASP prints its BRMIX warning once in a charged cell's first, rough run, since that starts from neutral atoms' density. That one is harmless."]}, "run_times": ["r²SCAN relaxation in VASP, 2 runs (73 to 193 atoms): 680 to 867 s each on 32 vCPUs (AMD EPYC, Intel Xeon).", "r²SCAN relaxation in VASP (73 atoms): 63 s on 16 vCPUs (Intel Xeon).", "r²SCAN force constants in VASP (73 atoms): 887 s on 16 vCPUs (Intel Xeon).", "the change in the force constants, and the supercell's stability, 4 runs: 1 to 2 s each on 4 vCPUs (AMD EPYC).", "r²SCAN force constants in VASP, 3 runs (193 atoms): 770 to 2,383 s each on 32 vCPUs (AMD EPYC, Intel Xeon).", "the T-matrix, and the Boltzmann equation in phono3py, 3 runs: 185 to 197 s each on 16 vCPUs (Intel Xeon).", "the scattering's phase shifts, for any resonances, 3 runs: 78 to 116 s each on 16 vCPUs (AMD EPYC).", "HSE06 relaxation in VASP (73 atoms): 320 s on 16 vCPUs (AMD EPYC).", "HSE06 force constants in VASP (73 atoms): 2,058 s on 16 vCPUs (Intel Xeon).", "PBEsol relaxation in VASP (73 atoms): 79 s on 16 vCPUs (AMD EPYC).", "PBEsol force constants in VASP (73 atoms): 812 s on 16 vCPUs (AMD EPYC)."]}